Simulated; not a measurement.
{"formula": "SrCaO2", "space_group": "R-3m", "property": "Bader charges", "method": {"name": "r²SCAN, with Bader's analysis of the density", "program": "our DFT code", "known_error": "In our tests on over 100 crystals, our DFT code's and VASP's mean charges of an element differed by 0.01 e in the median, and by about 0.3 e at most, in perchlorates, where our DFT code's match a calculation with all the electrons."}, "notes": ["A Bader charge is not an oxidation state: in a salt it's usually smaller, and in an alloy it also counts how the atoms share the space.", "Our own script averages the atoms' charges, and gives any maximum of the density on a bond between two like atoms of a non-metal or metalloid to those atoms.", "The remaining notes are on the crystal's structure and ground state.", "The gap in r²SCAN is typically 20 to 30% too narrow, by our tests."], "caution": "The crystal's structure or ground state is in some doubt; see the notes after the results.", "values": {"mean_charges_e": {"Sr": 1.51, "Ca": 1.54, "O": -1.53}, "mean_basin_volumes_Å3": {"Sr": 16.4, "Ca": 12.1, "O": 16.6}}, "structure": {"cell": {"a": 3.517, "c": 17.289}, "sites": [["Sr", "3a", 0, 0, 0], ["Ca", "3b", 0, 0, 0.5], ["O", "6c", 0, 0, 0.2451]], "relaxed_in": "r²SCAN", "starting_structure": "a calculated one from the Alexandria database"}, "ground_state": {"method": "r²SCAN", "program": "our DFT code", "energy_above_hull_meV_per_atom": 28, "magnetic_order": "none"}, "notes_on_the_results": {"notes": ["The remaining notes are on the crystal's structure and ground state.", "Learned potentials relaxed some other structures of this formula and put them higher, and DFT didn't calculate them, so one may still be lower."]}, "run_times": {"this_property": ["Our DFT code, r²SCAN single point with Bader charges (4 atoms, 784 k-points): 4 s on 4 vCPUs (AMD EPYC)."]}}